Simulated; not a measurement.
{"formula": "MnTa2Te6", "space_group": "C2/m", "property": "magnetic ground state among collinear orders", "method": {"name": "r²SCAN+rVV10", "program": "dft", "known_error": "On metals of V to Ni other than oxides and halides in our tests, it told rightly whether a magnet has a net moment or is an antiferromagnet in 82 of 96, made strong magnets' net moments 14% too large on average, and gave moments to 13 of 22 that have no magnetic order. Its competing phases and elements may have used one too. Put on one zero, their energies agreed within 0.13 meV per atom in nine of ten, but about one magnetic run in fifty ended in another state."}, "notes": ["The moments are spins alone, and a site's is that within a sphere whose radius is about 0.4 of its atom's shortest bond.", "A label such as Te1 counts that element's sites, in the structure's order.", "The values with spin–orbit coupling rest on a further run, with no atom moved and the spins started along c. All the others leave it out.", "Plain r²SCAN's moments in the antiferromagnetic metals that we tested were about right where the measured ones are large, but 1 to 2 μB too high where those are about 2 μB or less. Plain r²SCAN also gives moments, small or large, to many metals that have no magnetic order."], "caution": "Some of these results are doubtful; see the notes after them.", "values": {"magnetic_order": "antiferromagnetic", "kind_of_order_is_decided_in_this_method": false, "net_moment_μB_per_formula_unit": 0.0, "site_moments_μB": {"Mn": [3.51, -3.51], "Ta": [0.09, -0.09, 0.0], "Te1": [0.07, -0.07], "Te3": [0.13, -0.13, 0.0]}, "with_spin_orbit": {"sizes_of_spin_moments_μB": {"Mn": 3.53}}, "without_it_on_the_same_k_points": {"sizes_of_spin_moments_μB": {"Mn": 3.51}}, "list_of_orders": [{"order": "parallel spins", "energy_meV_per_magnetic_atom": 0}, {"order": "the ground state's order (spins opposed in half of the Mn–Mn pairs at 3.67 Å, 1/4 at 7.55 Å and all at 9.35 Å)", "energy_meV_per_magnetic_atom": 1.3}, {"order": "spins opposed in half of the Mn–Mn pairs at 3.67 Å, 3/4 at 7.55 Å and half at 9.35 Å", "energy_meV_per_magnetic_atom": 2.6}, {"order": "spins opposed in none of the Mn–Mn pairs at 3.67 Å, none at 7.55 Å and all at 9.35 Å", "energy_meV_per_magnetic_atom": 3.0}, {"order": "spins opposed in all of the Mn–Mn pairs at 3.67 Å, half at 7.55 Å and all at 9.35 Å", "energy_meV_per_magnetic_atom": 14.4}]}, "structure": {"cell": {"a": 14.704, "b": 3.66, "c": 9.34, "beta": 106.9}, "sites": [["Mn", "2a", 0, 0, 0], ["Ta", "4i", 0.3107, 0, 0.6299], ["Te", "4i", 0.0366, 0, 0.3018], ["Te", "4i", 0.3249, 0, 0.3416], ["Te", "4i", 0.3601, 0, 0.9529]], "relaxed_in": "r²SCAN+rVV10", "starting_structure": "a calculated one from the Alexandria database"}, "ground_state": {"method": "r²SCAN+rVV10", "program": "dft", "energy_above_hull_meV_per_atom": 21}, "notes_on_the_results": {"notes": ["By their coarse meshes of k-points, the list's energies can be several meV off.", "The magnetic order is undecided, since the lowest states are too close to rank with confidence. One of them has a net moment of 3.1 μB per formula unit, and the values are for another. Spins are opposed in half of the Mn–Mn pairs at 3.66 Å.", "This is the lowest state found from nine collinear starts. The list's distances and energies, per Mn, are from rougher runs with fewer k-points, on the structure relaxed from parallel spins. With the two compared states relaxed and with the full k-points, this state lies 2.9 meV per Mn below parallel spins. The list leaves out further states, from +6.1 up.", "In its magnetic order, a distortion shifts atoms by up to 0.03 Å, which is averaged out in the structure that is given."]}}